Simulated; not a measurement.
{"formula": "KTlUBr6", "space_group": "P-31c", "property": "refractive index and optical absorption", "method": {"name": "r²SCAN+U by independent particles, moved to HSE06's gap, without excitons, local fields, phonons or spin–orbit coupling", "program": "dft", "known_error": "We have no test on magnets, and in our tests on 54 other crystals with direct gaps over 1.2 eV, it missed the refractive index measured below the gap by 3% on average."}, "notes": ["In a magnet one shift for all transitions is crude, and those within an ion's own shell, which colour many such crystals, are missing. With Tl and uranium, spin–orbit coupling could lower the edge by anything from almost nothing to about 1.2 eV, and no value from this spectrum is corrected for that. If p, d or f levels of Tl and uranium form a band edge, spin–orbit coupling mixes them, which can brighten a weak or forbidden transition, though not one that parity forbids, and can shrink the spread between polarisations. r²SCAN+U misplaces the f levels of uranium, so the transitions from or to them are unreliable.", "Spin–orbit coupling, which is left out, splits a partly filled f shell, and may change the gap and this spectrum markedly.", "The onsets share the error of HSE06's gap. We have no test on such magnets, and in our tests on four magnetic dioxides of actinides HSE06 missed the measured gap by 0.3 eV on average.", "The remaining notes are on the crystal's structure and ground state.", "The ground state's moments on uranium are the spins alone, without the orbital moments that spin–orbit coupling brings. The real moments on uranium, and their order, may be quite different, or they may vanish.", "In our tests on UO₂, CeO₂ and CeF₃, the gap in r²SCAN+U was about 1 to 3 eV too narrow (against the measured gaps in Chen and Kaltsoyannis, J. Phys. Chem. C 126, 11426, 2022; Lukens et al., Chemical Science, 2023; and Itoh et al., Journal of Luminescence, 2009).", "With spin–orbit coupling a gap in r²SCAN+U is usually too narrow, so it needn't be nearer the real one than the gap without.", "r²SCAN+U can choose the wrong magnetic order, or give one to a crystal that really has none."], "caution": "Some of these results are doubtful; see the notes after them.", "values": {"refractive_index_at_long_wavelengths": 1.78, "electronic_permittivity": 3.16, "refractive_index_at_589_nm": 1.82, "refractive_index_at_589_nm_by_polarisation": {"across c": 1.84, "along c": 1.79}, "birefringence_at_long_wavelengths": 0.041, "birefringence_at_589_nm": 0.047, "abbe_number": 23, "onset_of_direct_absorption_at_1_per_μm_eV": 3.69, "onset_above_band_gap_eV": 0.74, "onset_of_direct_absorption_at_10_per_μm_eV": 4.55, "direct_absorption_at_589_nm_per_μm": 0, "efficiency_of_an_ideal_solar_cell_0.5_μm_thick_by_direct_absorption_percent": 1.4}, "structure": {"cell": {"a": 8.024, "c": 13.101}, "sites": [["K", "2b", 0, 0, 0], ["Tl", "2c", "1/3", "2/3", 0.25], ["U", "2d", "2/3", "1/3", 0.25], ["Br", "12i", 0.049, 0.383, 0.6263]], "relaxed_in": "r²SCAN+U (U = 1 eV on uranium)", "starting_structure": "a calculated one from the Alexandria database"}, "ground_state": {"method": "r²SCAN+U", "program": "dft", "energy_above_hull_meV_per_atom": 26, "magnetic_order": "ferromagnetic", "kind_of_order_is_decided_in_this_method": false}, "notes_on_the_results": {"notes": ["Every transition is moved up by 1.25 eV, which makes the least direct gap 2.98 eV, as in HSE06. The band gap in HSE06 is 2.95 eV, and without phonons nothing is absorbed between the two.", "The transition across r²SCAN+U's least direct gap, at Γ, is forbidden or nearly so: its Kane energy 2|p|²/m is under 0.01 eV. The first transition at that point whose mean Kane energy is 1 eV or more lies 2.45 eV higher.", "Direct absorption that is under 1 per μm, but can still matter in a thick piece, begins at the least direct gap of 2.98 eV.", "Some polarisation reaches 1 per μm at 3.04 eV, but from 3.08 to 3.67 eV none does, and only at 3.88 eV do they all. By axis, it is first reached at 3.04 eV across c and 3.87 eV along c. In between, the strongest absorption falls back to 0.00 per μm, at 3.43 eV.", "Up to 10 eV, the mean ε₂, smoothed by 0.1 eV, has 5 peaks, of which the lowest in energy and the most prominent are 0.50 at 4.1 eV, 2.2 at 5.5 eV, 2.2 at 6.1 eV and 5.9 at 7.3 eV.", "Sunlight (AM1.5G) offers 2.1 mA/cm² above the band gap of 2.95 eV, of which a film 500 nm thick on a mirror, with no reflection at its front, absorbs 0.6. With only the radiative loss of a perfect absorber with that gap, a film's efficiency would be 1.4%.", "A weaker band lies below the main absorption, and the onset at 1 per μm may be either's.", "The remaining notes are on the crystal's structure and ground state.", "The magnetic order is undecided, since the lowest states are too close to rank with confidence. The spins lie 8.0 Å or more apart and hardly couple, so they would be paramagnetic at all but the lowest temperatures."]}, "run_times": {"this_property": ["HSE06 single point with band energies (18 atoms, 12 k-points, bands at 3 k-points, spin-polarised): 7.9 min on 16 vCPUs (Intel Xeon).", "HSE06 single point with band energies (18 atoms, 12 k-points, bands at 3 k-points, spin-polarised): 4.1 min on 32 vCPUs (Intel Xeon).", "PBEsol+U single point, 2 runs (18 atoms, 2×2×2 k-mesh, spin-polarised): 18 to 33 s each on 4 vCPUs (Intel Xeon).", "PBEsol+U search for the lowest filling of the orbitals (18 atoms, 2×2×2 k-mesh, spin-polarised, light settings): 3.2 min on 4 vCPUs (Intel Xeon).", "r²SCAN+U single point with independent-particle optics, 2 runs (18 atoms, 75 k-points, spin-polarised): 59 s (1 k-point for the optics, 64 empty bands) and 17 min (145 empty bands, k·p interpolation between the k-points) on 16 vCPUs (Intel Xeon).", "Together these used 9.3 vCPU-hours."]}}